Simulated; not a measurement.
{"formula": "MgCdS2", "space_group": "R3m", "property": "Raman spectrum", "method": {"name": "harmonic modes at Γ, from force constants, Born charges and Raman tensors by perturbation theory in r²SCAN, with Placzek's formula for a powder's areas at 532 nm and 300 K, off resonance", "program": "The DFT code, with our own scripts for the modes, their symmetries and their areas", "known_error": "In our tests on 40 insulators, half of 110 measured Raman lines were met within 1.4%, and nine in ten within 7%; the line of largest area was the one that is measured strongest in 8 of 10 crystals (whose spectra we took from memory), and no efficiency was set against a measured one."}, "notes": ["Strongest means of largest area. Widths aren't calculated, and a narrow line may stand taller.", "Only a few kinds of bond are examined in naming a mode's motion, so it may also stretch others.", "Stability away from Γ wasn't calculated.", "The remaining notes are on the crystal's structure and ground state.", "The gap in r²SCAN is typically 20 to 30% too narrow, by our tests."], "caution": "Some of these results are doubtful; see the notes after them.", "structure": {"cell": {"a": 4.082, "c": 19.971}, "sites": [["Mg", "3a", 0, 0, 0], ["Cd", "3a", 0, 0, 0.4981], ["S", "3a", 0, 0, 0.3707], ["S", "3a", 0, 0, 0.8775]], "relaxed_in": "r²SCAN", "starting_structure": "a calculated one from the Alexandria database"}, "values": {"lines_allowed_by_symmetry": 6, "strongest_line_cm-1": 63, "strongest_line_percent_of_area": 77, "strongest_line_efficiency_1e-9_per_cm_per_sr": 260, "total_efficiency_1e-9_per_cm_per_sr": 330, "lines": [{"frequency_cm-1": 63, "symmetry": "E", "area_percent_of_strongest": 100, "kinetic_energy_and_motion": "S 43%, Mg 32%, Cd 26%"}, {"frequency_cm-1": 192, "symmetry": "A1", "area_percent_of_strongest": 2, "kinetic_energy_and_motion": "Cd 42%, S 39%, Mg 19%; stretches Cd–S"}, {"frequency_cm-1": 245, "symmetry": "E", "area_percent_of_strongest": 5, "kinetic_energy_and_motion": "S 81%, Cd 19%; stretches Cd–S"}, {"frequency_cm-1": 283, "symmetry": "A1", "area_percent_of_strongest": 17, "kinetic_energy_and_motion": "S 86%; stretches Cd–S"}, {"frequency_cm-1": 325, "symmetry": "E", "area_percent_of_strongest": 2, "kinetic_energy_and_motion": "Mg 56%, S 44%; stretches Mg–S"}, {"frequency_cm-1": 337, "symmetry": "A1", "area_percent_of_strongest": 4, "kinetic_energy_and_motion": "Mg 57%, S 43%; stretches Mg–S"}], "optical_modes_by_where_symmetry_allows_them": {"Raman and infrared": "3A1 + 3E"}, "mean_electronic_permittivity": 4.53}, "ground_state": {"method": "r²SCAN", "program": "dft", "energy_above_hull_meV_per_atom": 20, "magnetic_order": "none"}, "notes_on_the_results": {"notes": ["For the three strongest lines, the sites with at least 15% of the kinetic energy are: S1 (40%), Mg (32%) and Cd (26%) in the E line at 63 cm⁻¹; S1 (76%) in the A1 line at 283 cm⁻¹; S2 (81%) and Cd (19%) in the E line at 245 cm⁻¹. An element's sites are numbered in the structure's order.", "With a least direct gap of only 2.42 eV in r²SCAN, the Raman strengths are rough, and in our test a gap of 1.2 eV gave ZnO the wrong strongest line. They grow fast as a gap narrows, so any error in the gap shows in them, and a laser of 2.33 eV that is near the real gap, or above it, gives other strengths, by resonance.", "Polar modes are given at their transverse frequencies, with only the Raman area that is scattered within about 15 cm⁻¹ of those. Their longitudinal and oblique waves scatter at other frequencies, up to 395 cm⁻¹, and are left out of the lines, the total and the shares."]}, "run_times": {"this_property": ["r²SCAN DFPT Γ-point phonons, permittivity and Born charges with their ground state (4 atoms, 196 k-points, further k-points of its own for the field's response): 41 s on 4 vCPUs (AMD EPYC).", "r²SCAN DFPT Raman tensors and χ⁽²⁾ with their ground state (4 atoms, 6×6×6 k-mesh, 10×10×10 k-mesh for the density and further k-points of its own for the field's response): 55 s on 16 vCPUs (Intel Xeon).", "Together these used 17 vCPU-minutes."]}}